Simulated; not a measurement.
{"formula": "La2InGaSe5", "space_group": "Cmc2_1", "property": "band gap", "method": {"name": "HSE06, without phonons or spin–orbit coupling, but for the values that name the coupling", "program": "dft", "known_error": "In our tests on 27 semiconductors to which it gave under 1 eV, HSE06 missed the measured gap by 0.2 eV on average."}, "notes": ["HSE06's band edges were sought on its k-mesh, at points where the ground state's bands lie at or near their edges, and where its own levels pointed to a narrower gap. So a place that symmetry doesn't fix is usually taken from those bands, and is only rough.", "Coordinates of k are in the reciprocal axes of the conventional cell."], "structure": {"cell": {"a": 4.035, "b": 21.057, "c": 11.903}, "sites": [["La", "4a", 0, 0.0896, 0], ["La", "4a", 0, 0.1198, 0.3717], ["In", "4a", 0, 0.2229, 0.6643], ["Ga", "4a", 0, 0.4365, 0.2388], ["Se", "4a", 0, 0.048, 0.6239], ["Se", "4a", 0, 0.3, 0.9764], ["Se", "4a", 0, 0.3425, 0.3497], ["Se", "4a", 0, 0.3756, 0.6737], ["Se", "4a", 0, 0.4919, 0.8998]], "relaxed_in": "r²SCAN+rVV10", "starting_structure": "a calculated one from the Alexandria database"}, "values": {"band_gap_eV": 0.91, "gap_type": "indirect", "valence_top_at": "near k = (0, 0, 0.33)", "conduction_bottom_at": "Γ", "least_direct_gap_eV": 1.0, "least_direct_gap_at": "Γ", "band_gap_with_spin_orbit_eV": 0.9}, "ground_state": {"method": "r²SCAN+rVV10", "program": "dft", "energy_above_hull_meV_per_atom": 115, "band_gap_eV": 0.55, "magnetic_order": "none"}, "notes_on_the_results": {"notes": ["At their nearest, the two edges' k-points lie 0.18 Å⁻¹ apart.", "The gap with spin–orbit coupling is HSE06's, less the 0.01 eV that the coupling takes from the gap in r²SCAN on this structure."]}, "run_times": {"this_property": ["HSE06 single point with band energies (18 atoms, 60 k-points, bands at 4 k-points): 69 s on 32 vCPUs (AMD EPYC).", "r²SCAN single point, 2 runs (18 atoms): 31 s (20 k-points) and 52 s (80 k-points) on 4 vCPUs (AMD EPYC).", "r²SCAN single point with band energies, 2 runs (18 atoms, 80 k-points): 27 s (bands at 11 k-points) and 39 s (bands at 70 k-points) on 16 vCPUs (AMD EPYC).", "r²SCAN+SOC single point with band energies (18 atoms, 40 k-points, with a search for the band edges over many further k-points): 3.0 min on 16 vCPUs (AMD EPYC).", "Together these used 1.8 vCPU-hours.", "Of these, the runs added for a study of the band edges with spin–orbit coupling (methods run: r²SCAN, r²SCAN+SOC) used 71 vCPU-minutes.", "A calculation may also rest on runs that weren't added for it."]}}